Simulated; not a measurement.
{"formula": "CsNaGa2H8", "space_group": "R-3", "property": "spin–orbit splittings at the band edges", "method": {"name": "r²SCAN with spin–orbit coupling", "program": "dft", "known_error": "In our tests on 11 semiconductors with no atom heavier than tellurium, r²SCAN's split-off energies were typically 5% under the measured ones (in Carrier and Wei, arXiv:cond-mat/0403409), while its gaps are usually too narrow, and its spin splittings have had only one test against measurement (Sakano et al., arXiv:1205.3005)."}, "notes": ["The bands, and so the gap, were made self-consistent with spin–orbit coupling, with no atom moved.", "The crystal has an inversion, which with time reversal keeps every level twofold, so no band's spins are split.", "Coordinates of k are in the reciprocal axes of the conventional cell.", "The remaining notes are on the crystal's structure and ground state.", "The gap in r²SCAN is typically 20 to 30% too narrow, by our tests."], "values": {"r²SCAN_gap_without_the_coupling_eV": 5.55, "r²SCAN_gap_with_the_coupling_eV": 5.55, "valence_top_at": "near k = (0.15, −0.14, 0.33)", "conduction_bottom_at": "zone-boundary point k = (0, 0.5, 1)", "valence_spin_splitting_meV": 0, "valence_spin_splitting_coefficient_α_eV_Å": 0, "conduction_spin_splitting_meV": 0, "conduction_spin_splitting_coefficient_α_eV_Å": 0}, "structure": {"cell": {"a": 5.307, "c": 24.59}, "sites": [["Cs", "3a", 0, 0, 0], ["Na", "3b", 0, 0, 0.5], ["Ga", "6c", 0, 0, 0.2417], ["H", "6c", 0, 0, 0.3066], ["H", "18f", 0.0114, 0.2898, 0.2224]], "relaxed_in": "r²SCAN", "starting_structure": "a calculated one, made by putting other elements into a structure from the Materials Project or the Crystallography Open Database and relaxing it with the learned potential PET-OMat"}, "ground_state": {"method": "r²SCAN", "program": "dft", "energy_above_hull_meV_per_atom": 5, "magnetic_order": "none"}, "notes_on_the_results": {"notes": ["Without the coupling, neither edge is a threefold level that lies clear of the other bands, so no split-off energy is given."]}, "run_times": {"this_property": ["r²SCAN+SOC single point with band energies (12 atoms, 49 k-points, with a search for the band edges over many further k-points): 8 s on 16 vCPUs (AMD EPYC)."]}}